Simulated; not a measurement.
{"formula": "Y2Bi2O7", "space_group": "Cm", "property": "band gap", "method": {"name": "HSE06, without phonons or spin–orbit coupling, but for the values that name the coupling", "program": "dft", "known_error": "In our tests on 150 semiconductors to which it gave 1 to 4 eV, HSE06 missed the measured gap by 0.3 eV on average, and was up to about 1 eV too narrow in ionic ones."}, "notes": ["The change that spin–orbit coupling makes to the gap is from HSE06 made self-consistent with it.", "Coordinates of k are in the reciprocal axes of the conventional cell."], "values": {"band_gap_eV": 2.76, "gap_type": "indirect", "valence_top_at": "zone-boundary point k = (0.5, 0.5, 0)", "conduction_bottom_at": "Γ", "least_direct_gap_eV": 2.95, "least_direct_gap_at": "zone-boundary point k = (0.5, 0.5, 0)", "band_gap_with_spin_orbit_eV": 2.78, "least_direct_gap_with_spin_orbit_eV": 2.97}, "structure": {"cell": {"a": 7.387, "b": 8.129, "c": 5.318, "beta": 96.14}, "sites": [["Y", "4b", 0, 0.2359, 0], ["Bi", "2a", 0.2248, 0, 0.5027], ["Bi", "2a", 0.7373, 0, 0.5279], ["O", "2a", 0.0187, 0, 0.7469], ["O", "2a", 0.4362, 0, 0.7855], ["O", "2a", 0.9793, 0, 0.25], ["O", "4b", 0.2319, 0.2996, 0.7819], ["O", "4b", 0.2924, 0.1912, 0.278]], "relaxed_in": "r²SCAN", "starting_structure": "a calculated one from the Alexandria database"}, "ground_state": {"method": "r²SCAN", "program": "dft", "energy_above_hull_meV_per_atom": 79, "band_gap_eV": 1.91, "band_gap_with_spin_orbit_eV": 1.92, "magnetic_order": "none"}, "run_times": {"this_property": ["HSE06 single point with band energies, 2 runs (11 atoms): 19 s (24 k-points, bands at 2 k-points) and 22 s (54 k-points, bands at 7 k-points) on 16 vCPUs (AMD EPYC).", "HSE06+SOC single point with band energies (11 atoms, 24 k-points, bands at 2 k-points): 1.9 min on 16 vCPUs (AMD EPYC).", "Together these used 41 vCPU-minutes."]}}